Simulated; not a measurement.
{"formula": "Cd2(SO4)(OH)2", "space_group": "C2/c", "property": "point defect", "of": {"defect": "interstitial H"}, "method": {"name": "HSE06 supercell at one k-point, with the atoms held where r²SCAN left them after a search in PBEsol, and corrected for its size", "program": "VASP 6.6.1, with our DFT code for the band gap and the permittivities, and pydefect 0.10.1 for the correction", "known_error": "Hydrogen's levels were 0.09 eV from measured ones on average in eight semiconductors, though in wide gaps it came out deep where a shallow state is also seen."}, "notes": ["Charges from +1 to −1 were calculated, in a supercell of 88 atoms whose images lie 10.1 Å apart. There, at one mean-value k-point, away from Γ, VASP relaxed eleven defect structures with PBEsol, and then, with r²SCAN, the best at each charge that the defect held. A relaxation stops, often at its first step in the second functional, once it is predicted to gain under 4 meV more in the first or 8 meV in the second, and that gain is counted. One that runs out of steps may have up to 50 meV left. The size correction (after Kumagai and Oba) uses a static permittivity of 7.0 to 8.1 by axis.", "Only its likeliest places were calculated, so a lower one may have been missed. Only the nearest neighbours are listed, so longer bonds may be left out.", "The remaining notes are on the crystal's structure and ground state.", "The gap in r²SCAN is typically 20 to 30% too narrow, by our tests."], "caution": "Some of these results are doubtful; see the notes after them.", "values": {"host_band_gap_eV": 4.57, "stable_charges": [1, -1], "transition_levels": [{"charges": "+1/-1", "above_valence_band_eV": 3.85, "below_conduction_band_eV": 0.72}]}, "structure": {"cell": {"a": 11.602, "b": 7.753, "c": 6.485, "beta": 116.74}, "sites": [["Cd", "8f", 0.2487, 0.0974, 0.1866], ["H", "8f", 0.0904, 0.1398, 0.6931], ["S", "4e", 0, 0.3132, 0.25], ["O", "8f", 0.0417, 0.2056, 0.108], ["O", "8f", 0.1093, 0.4248, 0.4058], ["O", "8f", 0.1816, 0.1335, 0.7995]], "relaxed_in": "r²SCAN", "starting_structure": "a calculated one from the Materials Project"}, "ground_state": {"method": "r²SCAN", "program": "our DFT code", "energy_above_hull_meV_per_atom": 0, "magnetic_order": "none"}, "notes_on_the_results": {"notes": ["VASP then ran HSE06 on four of the defect's structures and on the perfect cell, with the atoms held. Those are the states that were stable in r²SCAN or might become so, and the hybrid hasn't tested any other charge. The valence-band top is the perfect cell's highest level, moved by r²SCAN's step from its k-point to the true top, and the gap of 4.6 eV is HSE06's by our DFT code.", "As the Fermi level rises through the gap, the defect's charge goes from +1 to −1. (+1/−1) lies 3.85 eV above the valence-band top and 0.72 eV below the conduction-band bottom. It takes more than one electron at once (negative U), and there the charge 0 lies 0.62 eV higher by a hydrogen-like estimate.", "Counting from the valence-band top, the study from r²SCAN's energies, in the same gap, has (+1/−1) at 3.71 eV.", "At a charge of +1, it has 1 O at 1.00 Å. At a charge of −1, it has 2 Cd at 1.89 to 2.07 Å, and 2 O atoms have moved 0.7 to 0.9 Å away from it.", "HSE06 often makes so wide a gap too narrow, by a few tenths of an eV or, in the widest, by over 2 eV, so levels may lie further from one edge or both than is given, and one just inside the true gap may be missed."]}, "run_times": {"this_property": ["Our DFT code, r²SCAN single point (22 atoms, 36 k-points): 15 s on 4 vCPUs (Intel Xeon).", "Our DFT code, HSE06 single point with band energies (22 atoms, 3×3×3 k-mesh, bands at 1 k-point): 52 s on 16 vCPUs (AMD EPYC).", "Our DFT code, r²SCAN single point with band energies (22 atoms, 75 k-points, bands at 4 k-points): 21 s on 4 vCPUs (Intel Xeon).", "Our DFT code, r²SCAN DFPT Γ-point phonons, permittivity and Born charges with their ground state (22 atoms, 36 k-points, further k-points of its own for the field's response): 46 s on 16 vCPUs (AMD EPYC).", "pydefect, finite-size charge corrections, 19 runs: 2 to 5 s each on 4 vCPUs, summing to 54 s.", "Its runs, timed or not, include those on the perfect crystal, and the semilocal search for the defect's structures."]}}